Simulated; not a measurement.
{"formula": "Ba2CoWO6", "space_group": "Fm-3m", "property": "the electronic and static permittivities, Born charges and optical vibrations at Γ", "method": {"name": "the dielectric response, starting from the crystal as relaxed in HSE06", "program": "Our DFT code for the ground state", "in_general": "Perturbation theory gives the electronic permittivity and, except in most magnets, the Born charges. Where it can't take the ground state's functional, another stands in. Harmonic vibrations give the ions' part. Against measurements, r²SCAN's electronic permittivity was typically 5% off (HSE06's 2%), at worst 31% high or 66% low, and the top frequency 3%. Across 120 crystals, r²SCAN's static permittivity was typically 4% off below 20, and 21% above. Our DFT code gives the electrons' response and force constants. A repeat uses VASP. Our own scripts take slopes where runs give only forces or Berry phases, impose symmetry and sum rules, find the modes, and apply Gonze and Lee's formulas."}, "values": {"electronic_permittivity": null, "static_permittivity": null, "refractive_index": null, "birefringence": null, "lowest_optical_vibration_at_Γ_in_cm⁻¹": null, "highest_vibration_at_Γ_without_the_longitudinal_shift_in_cm⁻¹": null, "highest_vibration_at_Γ_with_the_longitudinal_shift_in_cm⁻¹": null}, "structure": {"cell": {"a": 8.107}, "sites": [["Ba", "8c", 0.25, 0.25, 0.25], ["Co", "4a", 0, 0, 0], ["W", "4b", 0.5, 0.5, 0.5], ["O", "24e", 0.2633, 0, 0]], "relaxed_in": "HSE06", "starting_structure": "a measured one from the Crystallography Open Database"}, "notes_on_the_results": {"notes": ["Permittivity: no result. Its electrons found their state only from a start with a U, so the response's own runs could settle in another."]}}